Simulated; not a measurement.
{"material": "amorphous P₀.₈Nb₀.₂O₂.₅ on GaN", "family": "amorphous insulators on GaN and silicon carbide", "design": {"channel": "GaN", "host": "P", "guest": "Nb", "share": 0.2, "nitrogen": 0}, "what": "one periodic stack of amorphous P₀.₈Nb₀.₂O₂.₅ and GaN(0001), with two interfaces", "formula": "Ga120Nb6H18N120O84P24", "method": "Quenched from the melt with the learned potential PET-MAD, and partly relaxed in r²SCAN with the channel's inner planes held. The barriers use this stack's line-up, HSE06 edges for the channel, and dielectric-dependent PBE0 edges for the vibrating glass. The channel is two mirrored halves, whose backs are capped with hydrogen and face each other across a gap.", "check_against_measurements": {"summary": "Barriers for holes were compared with 18 photoemission values from three groups, mostly of simple oxides on GaN. A change of insulator within one group's values was 0.63 eV off, against 1.03 eV for predicting no change, but among the metal oxides alone it was hardly better than predicting no change. Barriers for electrons failed the same check (1.6 eV off, no better than no change), and oxynitrides, the interface's own dipole and the other properties are unchecked.", "properties": {"barrier for holes": {"bar": "missed, with an error in a change of 0.63 eV, where 0.5 was allowed and predicting no change gives 1.03", "least_change_taken_as_resolved": "0.65 eV"}}, "failed": {"barrier for electrons": "an error in a change of 1.63 eV, against a bar of 0.50 and 1.60 for predicting no change"}}, "known_limit": "Against 12 measured cases on GaN and SiC, ten of this method's conduction edges were within about 0.8 eV, as often high as low. MgO's was about 3 eV too low, and that of an oxide of Al and Ti 1.5 eV too high. So a change in the barrier for electrons between insulators was no better than predicting none.", "caveats": ["By our own rule, a cell is partly crystallised if its cations' strongest Bragg peak is over half a perfect crystal's. Glassy ones have 0.15 to 0.4 of it, and some lie between.", "The hybrid's gaps of these glasses can miss those of real films by about 2 eV either way. Silica's is 9.9 eV against a measured 8.9 (Afanas'ev and Stesmans, 2000), and MgO's barriers on GaN are 2.3 eV for holes and 0.1 for electrons, against a measured 1.2 and 2.8 (Supardan and colleagues, 2019)."], "quench_ps": 13.8, "partly_crystallised": false, "strongest_bragg_peak_of_the_cations": 0.273, "barriers_ev": {"electrons": 4.002, "holes": -0.3}, "r2scan_gap_at_one_k_point_ev": 0.486, "largest_force_left_ev_angstrom": 0.103, "structure_from_learned_potential": {"lattice_angstrom": [[9.567, 5.524, 0.0], [-9.567, 5.524, 0.0], [0.0, 0.0, 48.214]], "sites_fractional": [["Ga", 0.9977, 0.4972, 0.5809], ["Ga", 0.1732, 0.8334, 0.5818], ["Ga", 0.9988, 0.9993, 0.5814], ["Ga", 0.1626, 0.3278, 0.5832], ["Ga", 0.3374, 0.6644, 0.583], ["Ga", 0.3357, 0.1689, 0.5828], ["Ga", 0.5018, 0.5003, 0.5827], ["Ga", 0.6663, 0.8307, 0.5807], ["Ga", 0.5034, 0.0009, 0.5802], ["Ga", 0.668, 0.3336, 0.5789], ["Ga", 0.8329, 0.6621, 0.5812], ["Ga", 0.8326, 0.1655, 0.579], ["N", 0.1692, 0.6639, 0.5698], ["N", 0.336, 0.0026, 0.5688], ["N", 0.1674, 0.1649, 0.5691], ["N", 0.3302, 0.4938, 0.5697], ["N", 0.4991, 0.8323, 0.5682], ["N", 0.5002, 0.3346, 0.5687], ["N", 0.6687, 0.6646, 0.5681], ["N", 0.8316, 0.9961, 0.5676], ["N", 0.668, 0.1672, 0.5671], ["N", 0.8355, 0.5001, 0.5664], ["N", 0.0033, 0.8326, 0.5706], ["N", 0.0019, 0.3337, 0.5681], ["Ga", 0.1674, 0.666, 0.5285], ["Ga", 0.3338, 0.001, 0.5281], ["Ga", 0.1672, 0.167, 0.5284], ["Ga", 0.3326, 0.4987, 0.5287], ["Ga", 0.4997, 0.8329, 0.5279], ["Ga", 0.4995, 0.3339, 0.5281], ["Ga", 0.6667, 0.6659, 0.5279], ["Ga", 0.8328, 0.9988, 0.5275], ["Ga", 0.667, 0.1668, 0.527], ["Ga", 0.8339, 0.5003, 0.527], ["Ga", 0.0004, 0.8332, 0.5285], ["Ga", 0.0011, 0.334, 0.5278], ["N", 0.0, 0.5, 0.5148], ["N", 0.1667, 0.8333, 0.5148], ["N", 0.0, 0.0, 0.5148], ["N", 0.1667, 0.3333, 0.5148], ["N", 0.3333, 0.6667, 0.5148], ["N", 0.3333, 0.1667, 0.5148], ["N", 0.5, 0.5, 0.5148], ["N", 0.6667, 0.8333, 0.5148], ["N", 0.5, 0.0, 0.5148], ["N", 0.6667, 0.3333, 0.5148], ["N", 0.8333, 0.6667, 0.5148], ["N", 0.8333, 0.1667, 0.5148], ["Ga", 0.0, 0.5, 0.4742], ["Ga", 0.1667, 0.8333, 0.4742], ["Ga", 0.0, 0.0, 0.4742], ["Ga", 0.1667, 0.3333, 0.4742], ["Ga", 0.3333, 0.6667, 0.4742], ["Ga", 0.3333, 0.1667, 0.4742], ["Ga", 0.5, 0.5, 0.4742], ["Ga", 0.6667, 0.8333, 0.4742], ["Ga", 0.5, 0.0, 0.4742], ["Ga", 0.6667, 0.3333, 0.4742], ["Ga", 0.8333, 0.6667, 0.4742], ["Ga", 0.8333, 0.1667, 0.4742], ["N", 0.1667, 0.6667, 0.4609], ["N", 0.3333, 1.0, 0.4609], ["N", 0.1667, 0.1667, 0.4609], ["N", 0.3333, 0.5, 0.4609], ["N", 0.5, 0.8333, 0.4609], ["N", 0.5, 0.3333, 0.4609], ["N", 0.6667, 0.6667, 0.4609], ["N", 0.8333, 1.0, 0.4609], ["N", 0.6667, 0.1667, 0.4609], ["N", 0.8333, 0.5, 0.4609], ["N", 0.0, 0.8333, 0.4609], ["N", 1.0, 0.3333, 0.4609], ["Ga", 0.1667, 0.6667, 0.4203], ["Ga", 0.3333, 1.0, 0.4203], ["Ga", 0.1667, 0.1667, 0.4203], ["Ga", 0.3333, 0.5, 0.4203], ["Ga", 0.5, 0.8333, 0.4203], ["Ga", 0.5, 0.3333, 0.4203], ["Ga", 0.6667, 0.6667, 0.4203], ["Ga", 0.8333, 1.0, 0.4203], ["Ga", 0.6667, 0.1667, 0.4203], ["Ga", 0.8333, 0.5, 0.4203], ["Ga", 0.0, 0.8333, 0.4203], ["Ga", 1.0, 0.3333, 0.4203], ["N", 0.0, 0.5, 0.4071], ["N", 0.1667, 0.8333, 0.4071], ["N", 0.0, 0.0, 0.4071], ["N", 0.1667, 0.3333, 0.4071], ["N", 0.3333, 0.6667, 0.4071], ["N", 0.3333, 0.1667, 0.4071], ["N", 0.5, 0.5, 0.4071], ["N", 0.6667, 0.8333, 0.4071], ["N", 0.5, 0.0, 0.4071], ["N", 0.6667, 0.3333, 0.4071], ["N", 0.8333, 0.6667, 0.4071], ["N", 0.8333, 0.1667, 0.4071], ["Ga", 0.0, 0.5, 0.3665], ["Ga", 0.1667, 0.8333, 0.3665], ["Ga", 0.0, 0.0, 0.3665], ["Ga", 0.1667, 0.3333, 0.3665], ["Ga", 0.3333, 0.6667, 0.3665], ["Ga", 0.3333, 0.1667, 0.3665], ["Ga", 0.5, 0.5, 0.3665], ["Ga", 0.6667, 0.8333, 0.3665], ["Ga", 0.5, 0.0, 0.3665], ["Ga", 0.6667, 0.3333, 0.3665], ["Ga", 0.8333, 0.6667, 0.3665], ["Ga", 0.8333, 0.1667, 0.3665], ["N", 0.1667, 0.6667, 0.3532], ["N", 0.3333, 1.0, 0.3532], ["N", 0.1667, 0.1667, 0.3532], ["N", 0.3333, 0.5, 0.3532], ["N", 0.5, 0.8333, 0.3532], ["N", 0.5, 0.3333, 0.3532], ["N", 0.6667, 0.6667, 0.3532], ["N", 0.8333, 1.0, 0.3532], ["N", 0.6667, 0.1667, 0.3532], ["N", 0.8333, 0.5, 0.3532], ["N", 0.0, 0.8333, 0.3532], ["N", 1.0, 0.3333, 0.3532], ["H", 0.3333, 1.0, 0.332], ["H", 0.1667, 0.1667, 0.332], ["H", 0.3333, 0.5, 0.332], ["H", 0.5, 0.8333, 0.332], ["H", 0.6667, 0.6667, 0.332], ["H", 0.6667, 0.1667, 0.332], ["H", 0.8333, 0.5, 0.332], ["H", 0.0, 0.8333, 0.332], ["H", 1.0, 0.3333, 0.332], ["Ga", 0.9974, 0.4927, 0.0005], ["Ga", 0.1694, 0.8248, 0.9987], ["Ga", 1.0, 0.0015, 0.0011], ["Ga", 0.1641, 0.3369, 0.9988], ["Ga", 0.3345, 0.6642, 0.0027], ["Ga", 0.3362, 0.1727, 0.9993], ["Ga", 0.4996, 0.4969, 0.0008], ["Ga", 0.6684, 0.8354, 0.0007], ["Ga", 0.4984, 0.9991, 0.9988], ["Ga", 0.6617, 0.3319, 0.9988], ["Ga", 0.8323, 0.6654, 0.0061], ["Ga", 0.8329, 0.1633, 0.0011], ["N", 0.1636, 0.6599, 0.0142], ["N", 0.3296, 0.9989, 0.0115], ["N", 0.167, 0.1693, 0.012], ["N", 0.3345, 0.4976, 0.0136], ["N", 0.5023, 0.8355, 0.0134], ["N", 0.5008, 0.333, 0.015], ["N", 0.6661, 0.6673, 0.0134], ["N", 0.8335, 0.9977, 0.0152], ["N", 0.6654, 0.1665, 0.0119], ["N", 0.831, 0.4975, 0.0127], ["N", 0.0039, 0.8323, 0.0116], ["N", 0.9968, 0.328, 0.0145], ["Ga", 0.1659, 0.6656, 0.0543], ["Ga", 0.3332, 0.0004, 0.053], ["Ga", 0.1676, 0.1683, 0.0532], ["Ga", 0.3331, 0.4988, 0.054], ["Ga", 0.5009, 0.8346, 0.054], ["Ga", 0.5002, 0.333, 0.0543], ["Ga", 0.6649, 0.6668, 0.0546], ["Ga", 0.8333, 0.0, 0.0547], ["Ga", 0.6664, 0.1667, 0.0532], ["Ga", 0.8328, 0.4976, 0.0543], ["Ga", 0.0025, 0.8349, 0.0541], ["Ga", 0.0, 0.3322, 0.0542], ["N", 0.0, 0.5, 0.0671], ["N", 0.1667, 0.8333, 0.0671], ["N", 0.0, 0.0, 0.0671], ["N", 0.1667, 0.3333, 0.0671], ["N", 0.3333, 0.6667, 0.0671], ["N", 0.3333, 0.1667, 0.0671], ["N", 0.5, 0.5, 0.0671], ["N", 0.6667, 0.8333, 0.0671], ["N", 0.5, 0.0, 0.0671], ["N", 0.6667, 0.3333, 0.0671], ["N", 0.8333, 0.6667, 0.0671], ["N", 0.8333, 0.1667, 0.0671], ["Ga", 0.0, 0.5, 0.1077], ["Ga", 0.1667, 0.8333, 0.1077], ["Ga", 0.0, 0.0, 0.1077], ["Ga", 0.1667, 0.3333, 0.1077], ["Ga", 0.3333, 0.6667, 0.1077], ["Ga", 0.3333, 0.1667, 0.1077], ["Ga", 0.5, 0.5, 0.1077], ["Ga", 0.6667, 0.8333, 0.1077], ["Ga", 0.5, 0.0, 0.1077], ["Ga", 0.6667, 0.3333, 0.1077], ["Ga", 0.8333, 0.6667, 0.1077], ["Ga", 0.8333, 0.1667, 0.1077], ["N", 0.1667, 0.6667, 0.121], ["N", 0.3333, 1.0, 0.121], ["N", 0.1667, 0.1667, 0.121], ["N", 0.3333, 0.5, 0.121], ["N", 0.5, 0.8333, 0.121], ["N", 0.5, 0.3333, 0.121], ["N", 0.6667, 0.6667, 0.121], ["N", 0.8333, 1.0, 0.121], ["N", 0.6667, 0.1667, 0.121], ["N", 0.8333, 0.5, 0.121], ["N", 0.0, 0.8333, 0.121], ["N", 1.0, 0.3333, 0.121], ["Ga", 0.1667, 0.6667, 0.1616], ["Ga", 0.3333, 1.0, 0.1616], ["Ga", 0.1667, 0.1667, 0.1616], ["Ga", 0.3333, 0.5, 0.1616], ["Ga", 0.5, 0.8333, 0.1616], ["Ga", 0.5, 0.3333, 0.1616], ["Ga", 0.6667, 0.6667, 0.1616], ["Ga", 0.8333, 1.0, 0.1616], ["Ga", 0.6667, 0.1667, 0.1616], ["Ga", 0.8333, 0.5, 0.1616], ["Ga", 0.0, 0.8333, 0.1616], ["Ga", 1.0, 0.3333, 0.1616], ["N", 0.0, 0.5, 0.1749], ["N", 0.1667, 0.8333, 0.1749], ["N", 0.0, 0.0, 0.1749], ["N", 0.1667, 0.3333, 0.1749], ["N", 0.3333, 0.6667, 0.1749], ["N", 0.3333, 0.1667, 0.1749], ["N", 0.5, 0.5, 0.1749], ["N", 0.6667, 0.8333, 0.1749], ["N", 0.5, 0.0, 0.1749], ["N", 0.6667, 0.3333, 0.1749], ["N", 0.8333, 0.6667, 0.1749], ["N", 0.8333, 0.1667, 0.1749], ["Ga", 0.0, 0.5, 0.2155], ["Ga", 0.1667, 0.8333, 0.2155], ["Ga", 0.0, 0.0, 0.2155], ["Ga", 0.1667, 0.3333, 0.2155], ["Ga", 0.3333, 0.6667, 0.2155], ["Ga", 0.3333, 0.1667, 0.2155], ["Ga", 0.5, 0.5, 0.2155], ["Ga", 0.6667, 0.8333, 0.2155], ["Ga", 0.5, 0.0, 0.2155], ["Ga", 0.6667, 0.3333, 0.2155], ["Ga", 0.8333, 0.6667, 0.2155], ["Ga", 0.8333, 0.1667, 0.2155], ["N", 0.1667, 0.6667, 0.2287], ["N", 0.3333, 1.0, 0.2287], ["N", 0.1667, 0.1667, 0.2287], ["N", 0.3333, 0.5, 0.2287], ["N", 0.5, 0.8333, 0.2287], ["N", 0.5, 0.3333, 0.2287], ["N", 0.6667, 0.6667, 0.2287], ["N", 0.8333, 1.0, 0.2287], ["N", 0.6667, 0.1667, 0.2287], ["N", 0.8333, 0.5, 0.2287], ["N", 0.0, 0.8333, 0.2287], ["N", 1.0, 0.3333, 0.2287], ["H", 0.3333, 1.0, 0.2499], ["H", 0.1667, 0.1667, 0.2499], ["H", 0.3333, 0.5, 0.2499], ["H", 0.5, 0.8333, 0.2499], ["H", 0.6667, 0.6667, 0.2499], ["H", 0.6667, 0.1667, 0.2499], ["H", 0.8333, 0.5, 0.2499], ["H", 0.0, 0.8333, 0.2499], ["H", 1.0, 0.3333, 0.2499], ["P", 0.8004, 0.0663, 0.6796], ["O", 0.853, 0.1591, 0.6168], ["O", 0.7882, 0.5564, 0.7699], ["O", 0.3546, 0.1897, 0.6205], ["O", 0.2348, 0.6896, 0.7103], ["P", 0.5518, 0.4812, 0.8386], ["P", 0.4482, 0.9798, 0.9298], ["O", 0.1147, 0.1786, 0.8372], ["O", 0.2306, 0.4824, 0.8368], ["O", 0.3437, 0.4475, 0.7923], ["O", 0.9822, 0.6903, 0.8714], ["O", 0.7344, 0.3768, 0.9009], ["P", 0.5027, 0.3543, 0.9507], ["O", 0.7974, 0.1655, 0.6985], ["O", 0.2558, 0.97, 0.6628], ["O", 0.3512, 0.9249, 0.8118], ["P", 0.8245, 0.4854, 0.6281], ["O", 0.5521, 0.3587, 0.6719], ["O", 0.2023, 0.1404, 0.9053], ["O", 0.7721, 0.2715, 0.752], ["O", 0.0152, 0.9173, 0.8494], ["O", 0.6761, 0.0056, 0.6563], ["O", 0.9573, 0.4845, 0.6191], ["O", 0.6255, 0.3348, 0.9614], ["O", 0.5167, 0.6549, 0.7217], ["P", 0.7228, 0.6169, 0.7903], ["O", 0.527, 0.6857, 0.6626], ["O", 0.6369, 0.488, 0.8113], ["O", 0.9711, 0.9974, 0.9631], ["O", 0.2576, 0.5373, 0.7461], ["O", 0.6049, 0.6192, 0.7725], ["P", 0.054, 0.4122, 0.9441], ["P", 0.3461, 0.5379, 0.8175], ["P", 0.9763, 0.1512, 0.6294], ["O", 0.3356, 0.0291, 0.9268], ["P", 0.9959, 0.0494, 0.8458], ["O", 0.498, 0.5858, 0.8322], ["P", 0.8366, 0.9941, 0.9533], ["O", 0.3084, 0.7795, 0.7582], ["O", 0.1533, 0.5718, 0.9308], ["Nb", 0.5905, 0.3419, 0.8825], ["O", 0.5506, 0.0404, 0.6172], ["Nb", 0.914, 0.6427, 0.7383], ["O", 0.9597, 0.4426, 0.964], ["O", 0.7072, 0.8567, 0.9626], ["Nb", 0.4345, 0.867, 0.7914], ["O", 0.8275, 0.1201, 0.9636], ["O", 0.6163, 0.9203, 0.8141], ["Nb", 0.6652, 0.7251, 0.6984], ["Nb", 0.4226, 0.513, 0.7547], ["P", 0.2128, 0.6455, 0.7424], ["O", 0.988, 0.3147, 0.9215], ["P", 0.249, 0.7088, 0.9462], ["O", 0.5238, 0.4942, 0.9631], ["P", 0.286, 0.0759, 0.899], ["O", 0.6999, 0.8112, 0.8856], ["O", 0.5663, 0.0367, 0.9111], ["O", 0.3462, 0.6863, 0.9652], ["O", 0.2328, 0.8412, 0.6184], ["O", 0.7056, 0.6078, 0.6739], ["P", 0.6979, 0.4683, 0.6816], ["O", 0.2595, 0.2118, 0.6756], ["P", 0.7604, 0.2872, 0.8282], ["O", 0.782, 0.1527, 0.8369], ["P", 0.2621, 0.851, 0.6493], ["O", 0.7864, 0.7174, 0.7218], ["P", 0.7635, 0.0392, 0.8158], ["O", 0.0575, 0.4696, 0.6835], ["O", 0.5378, 0.1275, 0.6651], ["O", 0.5686, 0.028, 0.7673], ["O", 0.8928, 0.4109, 0.8222], ["O", 0.6917, 0.3583, 0.6168], ["O", 0.8432, 0.0025, 0.9212], ["O", 0.5103, 0.5333, 0.6207], ["O", 0.1139, 0.2834, 0.6217], ["O", 0.3779, 0.6621, 0.6203], ["O", 0.4031, 0.3672, 0.7392], ["O", 0.8112, 0.4676, 0.6601], ["O", 0.19, 0.9241, 0.8843], ["O", 0.9822, 0.0215, 0.6194], ["O", 0.8072, 0.1127, 0.7868], ["O", 0.0583, 0.5834, 0.7483], ["O", 0.3429, 0.8129, 0.9236], ["O", 0.9491, 0.8707, 0.8994], ["O", 0.6421, 0.7977, 0.6182], ["P", 0.1017, 0.6144, 0.6895], ["O", 0.3824, 0.6801, 0.8031], ["O", 0.1667, 0.7678, 0.9615], ["P", 0.5496, 0.0216, 0.6483], ["O", 0.816, 0.7474, 0.8043], ["O", 0.019, 0.8085, 0.7491], ["O", 0.4192, 0.1455, 0.8821], ["O", 0.7807, 0.9261, 0.6901], ["O", 0.415, 0.8734, 0.6545], ["Nb", 0.3812, 0.1896, 0.6587], ["P", 0.7034, 0.1678, 0.7734], ["O", 0.8342, 0.624, 0.6191], ["O", 0.6578, 0.2779, 0.8498], ["O", 0.3635, 0.2335, 0.9629], ["P", 0.8372, 0.9192, 0.8942], ["O", 0.942, 0.131, 0.6611], ["O", 0.4424, 0.3359, 0.8448], ["O", 0.0039, 0.665, 0.6992], ["O", 0.7406, 0.4593, 0.7101], ["O", 0.6616, 0.2174, 0.8012], ["O", 0.157, 0.3906, 0.963], ["O", 0.6532, 0.5303, 0.8636], ["P", 0.514, 0.6684, 0.6315], ["O", 0.4989, 0.36, 0.9195], ["P", 0.0315, 0.8366, 0.8756], ["O", 0.1681, 0.7052, 0.6612], ["O", 0.4772, 0.9899, 0.9611], ["O", 0.9188, 0.0486, 0.8738], ["O", 0.8661, 0.9893, 0.8242]]}, "structure_after_r2scan": {"lattice_angstrom": [[9.567, 5.524, 0.0], [-9.567, 5.524, 0.0], [0.0, 0.0, 48.214]], "sites_fractional": [["Ga", 0.9963, 0.498, 0.5818], ["Ga", 0.1724, 0.8351, 0.5823], ["Ga", 0.9981, 0.0008, 0.582], ["Ga", 0.1616, 0.3285, 0.5837], ["Ga", 0.3366, 0.6658, 0.5832], ["Ga", 0.3353, 0.1703, 0.5829], ["Ga", 0.5009, 0.5016, 0.5834], ["Ga", 0.6656, 0.8319, 0.581], ["Ga", 0.5022, 0.0017, 0.5805], ["Ga", 0.667, 0.3347, 0.5795], ["Ga", 0.8321, 0.6633, 0.5815], ["Ga", 0.8314, 0.1663, 0.5794], ["N", 0.168, 0.665, 0.5701], ["N", 0.3353, 0.0035, 0.5688], ["N", 0.1665, 0.1659, 0.5691], ["N", 0.3293, 0.4947, 0.5699], ["N", 0.4986, 0.8336, 0.5681], ["N", 0.5002, 0.3367, 0.5687], ["N", 0.6679, 0.6656, 0.5683], ["N", 0.831, 0.9972, 0.5677], ["N", 0.6672, 0.1685, 0.5673], ["N", 0.8349, 0.5011, 0.5666], ["N", 0.0025, 0.834, 0.5707], ["N", 0.001, 0.3351, 0.5684], ["Ga", 0.1672, 0.6661, 0.5289], ["Ga", 0.3338, 0.0012, 0.5283], ["Ga", 0.167, 0.1672, 0.5286], ["Ga", 0.3324, 0.4987, 0.529], ["Ga", 0.4997, 0.8331, 0.528], ["Ga", 0.4996, 0.3343, 0.5284], ["Ga", 0.6666, 0.6659, 0.5282], ["Ga", 0.8328, 0.999, 0.5277], ["Ga", 0.6668, 0.1671, 0.5274], ["Ga", 0.8339, 0.5004, 0.5273], ["Ga", 0.0003, 0.8334, 0.5288], ["Ga", 0.0012, 0.3344, 0.5281], ["N", 0.0, 0.5, 0.5148], ["N", 0.1667, 0.8333, 0.5148], ["N", 0.0, 0.0, 0.5148], ["N", 0.1667, 0.3333, 0.5148], ["N", 0.3333, 0.6667, 0.5148], ["N", 0.3333, 0.1667, 0.5148], ["N", 0.5, 0.5, 0.5148], ["N", 0.6667, 0.8333, 0.5148], ["N", 0.5, 0.0, 0.5148], ["N", 0.6667, 0.3333, 0.5148], ["N", 0.8333, 0.6667, 0.5148], ["N", 0.8333, 0.1667, 0.5148], ["Ga", 0.0, 0.5, 0.4742], ["Ga", 0.1667, 0.8333, 0.4742], ["Ga", 0.0, 0.0, 0.4742], ["Ga", 0.1667, 0.3333, 0.4742], ["Ga", 0.3333, 0.6667, 0.4742], ["Ga", 0.3333, 0.1667, 0.4742], ["Ga", 0.5, 0.5, 0.4742], ["Ga", 0.6667, 0.8333, 0.4742], ["Ga", 0.5, 0.0, 0.4742], ["Ga", 0.6667, 0.3333, 0.4742], ["Ga", 0.8333, 0.6667, 0.4742], ["Ga", 0.8333, 0.1667, 0.4742], ["N", 0.1667, 0.6667, 0.4609], ["N", 0.3333, 1.0, 0.4609], ["N", 0.1667, 0.1667, 0.4609], ["N", 0.3333, 0.5, 0.4609], ["N", 0.5, 0.8333, 0.4609], ["N", 0.5, 0.3333, 0.4609], ["N", 0.6667, 0.6667, 0.4609], ["N", 0.8333, 1.0, 0.4609], ["N", 0.6667, 0.1667, 0.4609], ["N", 0.8333, 0.5, 0.4609], ["N", 0.0, 0.8333, 0.4609], ["N", 1.0, 0.3333, 0.4609], ["Ga", 0.1667, 0.6667, 0.4203], ["Ga", 0.3333, 1.0, 0.4203], ["Ga", 0.1667, 0.1667, 0.4203], ["Ga", 0.3333, 0.5, 0.4203], ["Ga", 0.5, 0.8333, 0.4203], ["Ga", 0.5, 0.3333, 0.4203], ["Ga", 0.6667, 0.6667, 0.4203], ["Ga", 0.8333, 1.0, 0.4203], ["Ga", 0.6667, 0.1667, 0.4203], ["Ga", 0.8333, 0.5, 0.4203], ["Ga", 0.0, 0.8333, 0.4203], ["Ga", 1.0, 0.3333, 0.4203], ["N", 0.0, 0.5, 0.4071], ["N", 0.1667, 0.8333, 0.4071], ["N", 0.0, 0.0, 0.4071], ["N", 0.1667, 0.3333, 0.4071], ["N", 0.3333, 0.6667, 0.4071], ["N", 0.3333, 0.1667, 0.4071], ["N", 0.5, 0.5, 0.4071], ["N", 0.6667, 0.8333, 0.4071], ["N", 0.5, 0.0, 0.4071], ["N", 0.6667, 0.3333, 0.4071], ["N", 0.8333, 0.6667, 0.4071], ["N", 0.8333, 0.1667, 0.4071], ["Ga", 0.0, 0.5, 0.3665], ["Ga", 0.1667, 0.8333, 0.3665], ["Ga", 0.0, 0.0, 0.3665], ["Ga", 0.1667, 0.3333, 0.3665], ["Ga", 0.3333, 0.6667, 0.3665], ["Ga", 0.3333, 0.1667, 0.3665], ["Ga", 0.5, 0.5, 0.3665], ["Ga", 0.6667, 0.8333, 0.3665], ["Ga", 0.5, 0.0, 0.3665], ["Ga", 0.6667, 0.3333, 0.3665], ["Ga", 0.8333, 0.6667, 0.3665], ["Ga", 0.8333, 0.1667, 0.3665], ["N", 0.1667, 0.6667, 0.3532], ["N", 0.3333, 1.0, 0.3532], ["N", 0.1667, 0.1667, 0.3532], ["N", 0.3333, 0.5, 0.3532], ["N", 0.5, 0.8333, 0.3532], ["N", 0.5, 0.3333, 0.3532], ["N", 0.6667, 0.6667, 0.3532], ["N", 0.8333, 1.0, 0.3532], ["N", 0.6667, 0.1667, 0.3532], ["N", 0.8333, 0.5, 0.3532], ["N", 0.0, 0.8333, 0.3532], ["N", 1.0, 0.3333, 0.3532], ["H", 0.3333, 1.0, 0.332], ["H", 0.1667, 0.1667, 0.332], ["H", 0.3333, 0.5, 0.332], ["H", 0.5, 0.8333, 0.332], ["H", 0.6667, 0.6667, 0.332], ["H", 0.6667, 0.1667, 0.332], ["H", 0.8333, 0.5, 0.332], ["H", 0.0, 0.8333, 0.332], ["H", 1.0, 0.3333, 0.332], ["Ga", 0.9977, 0.4939, 0.0002], ["Ga", 0.1703, 0.8263, 0.9985], ["Ga", 0.9995, 0.0021, 0.0004], ["Ga", 0.1645, 0.3381, 0.9982], ["Ga", 0.3348, 0.6654, 0.0025], ["Ga", 0.3363, 0.1745, 0.9991], ["Ga", 0.5002, 0.4982, 0.0009], ["Ga", 0.6687, 0.8372, 0.0002], ["Ga", 0.4986, 0.0002, 0.9987], ["Ga", 0.6608, 0.3321, 0.9984], ["Ga", 0.8322, 0.6662, 0.0053], ["Ga", 0.833, 0.1642, 0.0008], ["N", 0.1641, 0.6611, 0.0142], ["N", 0.33, 0.0005, 0.0116], ["N", 0.1662, 0.1701, 0.0119], ["N", 0.3345, 0.4985, 0.0135], ["N", 0.5027, 0.8366, 0.0135], ["N", 0.5012, 0.3341, 0.0152], ["N", 0.6671, 0.6695, 0.0134], ["N", 0.8338, 0.9986, 0.0152], ["N", 0.6657, 0.1675, 0.012], ["N", 0.8308, 0.4981, 0.0126], ["N", 0.0042, 0.8332, 0.0115], ["N", 0.9972, 0.3293, 0.0143], ["Ga", 0.166, 0.6657, 0.0541], ["Ga", 0.3332, 0.0007, 0.0528], ["Ga", 0.1673, 0.1684, 0.0529], ["Ga", 0.3329, 0.4989, 0.0538], ["Ga", 0.501, 0.8348, 0.0538], ["Ga", 0.5002, 0.3331, 0.0543], ["Ga", 0.6652, 0.6672, 0.0544], ["Ga", 0.8333, 0.0001, 0.0545], ["Ga", 0.6664, 0.1668, 0.053], ["Ga", 0.8326, 0.4977, 0.0539], ["Ga", 0.0024, 0.835, 0.0538], ["Ga", 0.0, 0.3323, 0.054], ["N", 0.0, 0.5, 0.0671], ["N", 0.1667, 0.8333, 0.0671], ["N", 0.0, 0.0, 0.0671], ["N", 0.1667, 0.3333, 0.0671], ["N", 0.3333, 0.6667, 0.0671], ["N", 0.3333, 0.1667, 0.0671], ["N", 0.5, 0.5, 0.0671], ["N", 0.6667, 0.8333, 0.0671], ["N", 0.5, 0.0, 0.0671], ["N", 0.6667, 0.3333, 0.0671], ["N", 0.8333, 0.6667, 0.0671], ["N", 0.8333, 0.1667, 0.0671], ["Ga", 0.0, 0.5, 0.1077], ["Ga", 0.1667, 0.8333, 0.1077], ["Ga", 0.0, 0.0, 0.1077], ["Ga", 0.1667, 0.3333, 0.1077], ["Ga", 0.3333, 0.6667, 0.1077], ["Ga", 0.3333, 0.1667, 0.1077], ["Ga", 0.5, 0.5, 0.1077], ["Ga", 0.6667, 0.8333, 0.1077], ["Ga", 0.5, 0.0, 0.1077], ["Ga", 0.6667, 0.3333, 0.1077], ["Ga", 0.8333, 0.6667, 0.1077], ["Ga", 0.8333, 0.1667, 0.1077], ["N", 0.1667, 0.6667, 0.121], ["N", 0.3333, 1.0, 0.121], ["N", 0.1667, 0.1667, 0.121], ["N", 0.3333, 0.5, 0.121], ["N", 0.5, 0.8333, 0.121], ["N", 0.5, 0.3333, 0.121], ["N", 0.6667, 0.6667, 0.121], ["N", 0.8333, 1.0, 0.121], ["N", 0.6667, 0.1667, 0.121], ["N", 0.8333, 0.5, 0.121], ["N", 0.0, 0.8333, 0.121], ["N", 1.0, 0.3333, 0.121], ["Ga", 0.1667, 0.6667, 0.1616], ["Ga", 0.3333, 1.0, 0.1616], ["Ga", 0.1667, 0.1667, 0.1616], ["Ga", 0.3333, 0.5, 0.1616], ["Ga", 0.5, 0.8333, 0.1616], ["Ga", 0.5, 0.3333, 0.1616], ["Ga", 0.6667, 0.6667, 0.1616], ["Ga", 0.8333, 1.0, 0.1616], ["Ga", 0.6667, 0.1667, 0.1616], ["Ga", 0.8333, 0.5, 0.1616], ["Ga", 0.0, 0.8333, 0.1616], ["Ga", 1.0, 0.3333, 0.1616], ["N", 0.0, 0.5, 0.1749], ["N", 0.1667, 0.8333, 0.1749], ["N", 0.0, 0.0, 0.1749], ["N", 0.1667, 0.3333, 0.1749], ["N", 0.3333, 0.6667, 0.1749], ["N", 0.3333, 0.1667, 0.1749], ["N", 0.5, 0.5, 0.1749], ["N", 0.6667, 0.8333, 0.1749], ["N", 0.5, 0.0, 0.1749], ["N", 0.6667, 0.3333, 0.1749], ["N", 0.8333, 0.6667, 0.1749], ["N", 0.8333, 0.1667, 0.1749], ["Ga", 0.0, 0.5, 0.2155], ["Ga", 0.1667, 0.8333, 0.2155], ["Ga", 0.0, 0.0, 0.2155], ["Ga", 0.1667, 0.3333, 0.2155], ["Ga", 0.3333, 0.6667, 0.2155], ["Ga", 0.3333, 0.1667, 0.2155], ["Ga", 0.5, 0.5, 0.2155], ["Ga", 0.6667, 0.8333, 0.2155], ["Ga", 0.5, 0.0, 0.2155], ["Ga", 0.6667, 0.3333, 0.2155], ["Ga", 0.8333, 0.6667, 0.2155], ["Ga", 0.8333, 0.1667, 0.2155], ["N", 0.1667, 0.6667, 0.2287], ["N", 0.3333, 1.0, 0.2287], ["N", 0.1667, 0.1667, 0.2287], ["N", 0.3333, 0.5, 0.2287], ["N", 0.5, 0.8333, 0.2287], ["N", 0.5, 0.3333, 0.2287], ["N", 0.6667, 0.6667, 0.2287], ["N", 0.8333, 1.0, 0.2287], ["N", 0.6667, 0.1667, 0.2287], ["N", 0.8333, 0.5, 0.2287], ["N", 0.0, 0.8333, 0.2287], ["N", 1.0, 0.3333, 0.2287], ["H", 0.3333, 1.0, 0.2499], ["H", 0.1667, 0.1667, 0.2499], ["H", 0.3333, 0.5, 0.2499], ["H", 0.5, 0.8333, 0.2499], ["H", 0.6667, 0.6667, 0.2499], ["H", 0.6667, 0.1667, 0.2499], ["H", 0.8333, 0.5, 0.2499], ["H", 0.0, 0.8333, 0.2499], ["H", 1.0, 0.3333, 0.2499], ["P", 0.7965, 0.0735, 0.6802], ["O", 0.8491, 0.1599, 0.6169], ["O", 0.795, 0.5814, 0.7727], ["O", 0.3542, 0.1962, 0.6201], ["O", 0.2344, 0.7089, 0.7107], ["P", 0.5443, 0.4934, 0.8394], ["P", 0.45, 0.9874, 0.93], ["O", 0.1296, 0.2326, 0.8404], ["O", 0.2339, 0.538, 0.8351], ["O", 0.3426, 0.4657, 0.7945], ["O", 0.9847, 0.7201, 0.8628], ["O", 0.729, 0.3847, 0.901], ["P", 0.5016, 0.3588, 0.9506], ["O", 0.795, 0.1784, 0.6976], ["O", 0.2524, 0.9819, 0.6626], ["O", 0.3793, 0.9543, 0.811], ["P", 0.8218, 0.4885, 0.6289], ["O", 0.5481, 0.3681, 0.672], ["O", 0.1958, 0.1411, 0.9091], ["O", 0.7947, 0.3058, 0.7515], ["O", 0.0498, 0.972, 0.849], ["O", 0.6705, 0.0085, 0.657], ["O", 0.9543, 0.4865, 0.6197], ["O", 0.6206, 0.3327, 0.9615], ["O", 0.5159, 0.6696, 0.7224], ["P", 0.7223, 0.6388, 0.792], ["O", 0.5241, 0.6922, 0.6628], ["O", 0.6316, 0.5066, 0.8123], ["O", 0.9683, 0.9959, 0.9627], ["O", 0.2589, 0.5591, 0.7472], ["O", 0.6084, 0.6402, 0.773], ["P", 0.0565, 0.4183, 0.9435], ["P", 0.352, 0.57, 0.8175], ["P", 0.9729, 0.1532, 0.6298], ["O", 0.335, 0.0326, 0.9279], ["P", 0.0163, 0.0954, 0.8465], ["O", 0.4913, 0.6001, 0.8352], ["P", 0.8365, 0.9973, 0.9525], ["O", 0.3221, 0.808, 0.7572], ["O", 0.1578, 0.5775, 0.9304], ["Nb", 0.5882, 0.349, 0.8814], ["O", 0.5473, 0.0397, 0.6174], ["Nb", 0.9167, 0.6665, 0.7405], ["O", 0.9636, 0.4504, 0.9636], ["O", 0.7052, 0.8619, 0.9623], ["Nb", 0.4577, 0.8962, 0.7892], ["O", 0.8321, 0.1251, 0.9635], ["O", 0.6406, 0.949, 0.8123], ["Nb", 0.6626, 0.7333, 0.6994], ["Nb", 0.4213, 0.5318, 0.7569], ["P", 0.2189, 0.6707, 0.7432], ["O", 0.9893, 0.3211, 0.9211], ["P", 0.2539, 0.7146, 0.9459], ["O", 0.5292, 0.5003, 0.9637], ["P", 0.2808, 0.081, 0.9006], ["O", 0.6982, 0.8464, 0.8812], ["O", 0.5696, 0.0496, 0.9117], ["O", 0.3492, 0.6907, 0.9652], ["O", 0.2285, 0.8474, 0.6189], ["O", 0.7042, 0.617, 0.6743], ["P", 0.6939, 0.477, 0.6822], ["O", 0.2556, 0.2268, 0.6737], ["P", 0.7643, 0.3098, 0.8282], ["O", 0.7965, 0.1821, 0.8362], ["P", 0.2573, 0.8603, 0.6499], ["O", 0.7832, 0.726, 0.7231], ["P", 0.7844, 0.0721, 0.8146], ["O", 0.0547, 0.4843, 0.6855], ["O", 0.5369, 0.1369, 0.6644], ["O", 0.5932, 0.0581, 0.7654], ["O", 0.8903, 0.4434, 0.8253], ["O", 0.6894, 0.3615, 0.6173], ["O", 0.8417, 0.0067, 0.9208], ["O", 0.5079, 0.5376, 0.6211], ["O", 0.1102, 0.2857, 0.6218], ["O", 0.3779, 0.6689, 0.6204], ["O", 0.4017, 0.3846, 0.7421], ["O", 0.8076, 0.4734, 0.6608], ["O", 0.1845, 0.9295, 0.8861], ["O", 0.98, 0.0239, 0.6198], ["O", 0.8312, 0.1496, 0.7861], ["O", 0.0667, 0.6142, 0.7503], ["O", 0.3488, 0.8193, 0.9235], ["O", 0.939, 0.8787, 0.8953], ["O", 0.6422, 0.8019, 0.6184], ["P", 0.0974, 0.6288, 0.6913], ["O", 0.4128, 0.7093, 0.8], ["O", 0.1704, 0.7714, 0.9615], ["P", 0.5458, 0.0267, 0.6486], ["O", 0.809, 0.7679, 0.8071], ["O", 0.0173, 0.8334, 0.7508], ["O", 0.4107, 0.1544, 0.8831], ["O", 0.7783, 0.9369, 0.6918], ["O", 0.4089, 0.8805, 0.6553], ["Nb", 0.3784, 0.1998, 0.6586], ["P", 0.7246, 0.1993, 0.7722], ["O", 0.8324, 0.627, 0.6193], ["O", 0.65, 0.284, 0.8489], ["O", 0.361, 0.242, 0.9636], ["P", 0.8374, 0.9401, 0.8912], ["O", 0.9384, 0.1338, 0.6613], ["O", 0.4363, 0.3465, 0.8446], ["O", 0.9999, 0.6796, 0.7009], ["O", 0.7328, 0.4655, 0.7108], ["O", 0.677, 0.2445, 0.8], ["O", 0.158, 0.3954, 0.9628], ["O", 0.6449, 0.5383, 0.8649], ["P", 0.5129, 0.6738, 0.632], ["O", 0.495, 0.3655, 0.9199], ["P", 0.0356, 0.8611, 0.8719], ["O", 0.1593, 0.7174, 0.6623], ["O", 0.4788, 0.9929, 0.9614], ["O", 0.9303, 0.0795, 0.8743], ["O", 0.8933, 0.0308, 0.8237]]}, "definitions": "The barrier for holes is the channel's valence edge less the insulator's, and that for electrons is the insulator's conduction edge less the channel's. By our own rule, the glass's valence edge passes over one filled level for every 20 anions, which in oxides usually puts it 0.2 to 0.7 eV under the highest, and with nitrogen can put it further. Its conduction edge passes over up to as many empty levels that are spread over fewer than ten atoms.", "run_times": ["r²SCAN and HSE06 on the channel's crystal (4 atoms): 11 s on 16 vCPUs (Intel Xeon).", "melt, quench and vibrations of the glass with PET-MAD, 6 runs (105 atoms): 2,939 to 4,250 s each on 4 vCPUs (AMD EPYC).", "r²SCAN relaxation of the glass in the DFT code, 6 runs (105 atoms): 269 to 955 s each on 16 vCPUs (Intel Xeon).", "levels of the glass in the DFT code, once with HSE06 and twice with dielectric-dependent PBE0, 6 runs (105 atoms): 385 to 1,620 s each on 16 vCPUs (Intel Xeon).", "melt and quench of the insulator on the channel with PET-MAD, 10 runs (282 atoms): 523 to 1,828 s each on 16 vCPUs (AMD EPYC, Intel Xeon).", "r²SCAN relaxation of the stack in the DFT code, 10 runs (372 atoms): 819 to 1,743 s each on 16 vCPUs (Intel Xeon)."]}